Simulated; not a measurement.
{"formula": "NaCaPuBr6", "space_group": "P-31c", "property": "relaxed structure and formation energy", "method": {"name": "r²SCAN+U (U = 1 eV on Pu)", "program": "dft", "known_error": "On 18 oxides and halides of Np and Pu in our tests, each left out of the fit of its elements' energies, it missed measured formation enthalpies by 0.04 eV per atom on average, but, partly against estimated enthalpies, it put some halides 0.05 to 0.27 too low."}, "notes": ["A learned potential took the relaxation's first steps, and DFT finished it. No distortion of lower symmetry was looked for, except any that an order of spins or orbitals brings, so the crystal may be unstable against one.", "The values with spin–orbit coupling rest on a further run, with no atom moved and the spins started along c. All the others leave it out.", "The hull is built from a list of measured and predicted phases of these elements, in the same method. Most of those were relaxed by a learned potential and then loosely by DFT, which in a few left the potential's cell as it was.", "The energies of the metals with a U, and of O₂, F₂ and Cl₂, each have a shift that is fitted to measured formation enthalpies.", "The density takes Pu's mass number as 244.", "The formation energy is relative to bcc Na, fcc Ca, Pu's fitted energy and solid Br₂.", "Our list of phases has no other structure of this formula, so none was compared.", "The moments on plutonium are the spins alone, without the orbital moment, which opposes the spin and is usually as large or larger. The real moments on plutonium, and their order, may be quite different, or they may vanish. With five 5f electrons plutonium's real moment is about 1 μB at most, and with six it is zero, so a larger spin here doesn't mean a larger real moment.", "Plutonium has no stable isotope, so this crystal is radioactive.", "The formation energy isn't corrected for spin–orbit coupling.", "In our tests on NpO₂ and PuO₂, the gap in r²SCAN+U was 0.9 to 1.4 eV too narrow (against the measured gaps in McCleskey et al., J. Appl. Phys. 113, 013515, 2013).", "With spin–orbit coupling a gap in r²SCAN+U is usually too narrow, so it needn't be nearer the real one than the gap without.", "r²SCAN+U can choose the wrong magnetic order, or give one to a crystal that really has none."], "caution": "Some of these results are doubtful; see the notes after them.", "structure": {"cell": {"a": 7.361, "c": 13.029}, "sites": [["Na", "2b", 0, 0, 0], ["Ca", "2c", "1/3", "2/3", 0.25], ["Pu", "2d", "2/3", "1/3", 0.25], ["Br", "12i", 0.0006, 0.3465, 0.6269]], "relaxed_in": "r²SCAN+U (U = 1 eV on Pu)", "before_relaxation": {"source": "a calculated one from the Alexandria database", "space_group": "P-31c", "cell": {"a": 7.427, "c": 13.241}, "sites": [["Na", "2b", 0, 0, 0], ["Ca", "2c", "1/3", "2/3", 0.25], ["Pu", "2d", "2/3", "1/3", 0.25], ["Br", "12i", 0.0028, 0.3501, 0.6291]]}}, "values": {"formation_energy_eV_per_atom": -2.049, "energy_above_hull_meV_per_atom": 5, "band_gap_eV": 2.01, "gap_is_direct": true, "least_direct_gap_eV": 2.01, "density_g_per_cm3": 4.27, "volume_Å3_per_atom": 33.96, "magnetic_order": "ferromagnetic", "kind_of_order_is_decided_in_this_method": false, "net_moment_μB_per_formula_unit": 5.0, "band_gap_with_spin_orbit_eV": 1.86, "dimensions_of_bonding": 3, "is_polar": false, "nearest_neighbours_Å": {"Pu–Br": 2.89, "Ca–Br": 2.9, "Na–Br": 3.04}, "neighbours": {"Na": "6 Br at 3.04 Å [NaBr₆ octahedron, angles 87 to 93°]", "Ca": "6 Br at 2.90 Å [CaBr₆ octahedron, angles 85 to 92°]", "Pu": "6 Br at 2.89 Å [PuBr₆ octahedron, angles 86 to 92°]", "Br": "1 Pu at 2.89 Å, 1 Ca at 2.90 Å and 1 Na at 3.04 Å"}, "lowest_mixture_of_other_formulas": [{"formula": "PuBr3", "space_group": "C2/m", "share_of_atoms": 0.444, "formation_energy_eV_per_atom": -1.983, "structure_is_from": "the Materials Project"}, {"formula": "CaBr2", "space_group": "R-3m", "share_of_atoms": 0.278, "formation_energy_eV_per_atom": -2.313, "structure_is_from": "Alexandria"}, {"formula": "Na6CaBr8", "space_group": "Fm-3m", "share_of_atoms": 0.278, "formation_energy_eV_per_atom": -1.909, "structure_is_from": "Alexandria"}], "energy_above_that_mixture_meV_per_atom": 5}, "notes_on_the_results": {"notes": ["Through its 6 Br, Na shares corners with 6 Ca and 6 Pu. Through its 6 Br, Ca shares edges with 3 Pu, and corners with 6 Na. Through its 6 Br, Pu shares edges with 3 Ca, and corners with 6 Na.", "The CaBr₂ in the mixture lies 8 meV per atom below a measured form, which is in space group Pnnm (COD 4031227).", "The magnetic order is undecided, since the lowest states are too close to rank with confidence. The spins lie 7.3 Å or more apart and hardly couple, so they would be paramagnetic at all but the lowest temperatures.", "An order of the f orbitals strains the crystal by up to 0.4%, which is averaged out in the structure that is given.", "Occupations of the f shells' natural orbitals, out of 1 for each spin, with U = 1 eV on Pu: Pu, majority 1.00 × 3, 0.99 × 2, 0.08, 0.07 and minority 0.04 × 2, 0.03, 0.01 × 3, 0.00. These 5f orbitals are found without spin–orbit coupling, which would mix them, so the real states are combinations of them.", "The electrons with a U may settle in several states, and this is the lowest that a search found in this cell. The orbitals with a U have less symmetry than the starting structure, and the atoms were free to follow.", "The band gap is direct, at M. Both edges of the gap belong to the majority spin. The valence bands are as high at Γ, to within 0.01 eV."]}, "run_times": {"relaxation_and_ground_state": ["The learned potential PET-OMat, first guess at the structure, which DFT may not use (18 atoms): 7 s on 4 vCPUs (AMD EPYC).", "r²SCAN+U single point, 15 runs (18 atoms, spin-polarised): from 45 s (8 k-points, light settings) to 13 min (18 k-points) on 4 vCPUs (Intel Xeon), summing to 53 min.", "r²SCAN+U single point, 7 runs (36 atoms, spin-polarised, light settings): from 25 s (8 k-points) to 49 s (9 k-points) on 16 vCPUs (Intel Xeon), summing to 3.8 min.", "r²SCAN+U search for the lowest filling of the orbitals, 3 runs (18 atoms, spin-polarised, light settings): from 48 s (4 k-points) to 11 min (2×2×2 k-mesh) on 4 vCPUs (Intel Xeon), summing to 17 min.", "r²SCAN+U relaxation, 5 runs (18 atoms, spin-polarised): from 2.7 min (18 k-points, 5 steps) to 11 min (16 k-points, 9 steps) on 16 vCPUs (Intel Xeon), summing to 22 min.", "r²SCAN+U single point with band energies, 3 runs (18 atoms, spin-polarised): from 58 s (12 k-points, bands at 14 k-points) to 2.2 min (60 k-points, bands at 57 k-points) on 16 vCPUs (Intel Xeon), summing to 4.4 min.", "r²SCAN+U+SOC single point with band energies, 2 runs (18 atoms, 12 k-points): 6.7 min (bands at 14 k-points) and 70 min (with a search for the band edges over many further k-points) on 16 vCPUs (Intel Xeon).", "Together these used 33 vCPU-hours."]}}